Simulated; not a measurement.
{"formula": "Ag3PuCl2F6", "space_group": "P-1", "property": "band gap", "method": {"name": "HSE06, without phonons or spin–orbit coupling", "program": "dft", "known_error": "We have no test on such magnets, and in our tests on four magnetic dioxides of actinides HSE06 missed the measured gap by 0.3 eV on average."}, "notes": ["Whether the gap is direct is judged in the zone of the magnetic cell, which is twice as large as the crystal's primitive cell and folds its bands.", "HSE06 with spin–orbit coupling isn't set up here for magnets.", "Spin–orbit coupling, which is left out, splits a partly filled f shell, and may change this gap markedly.", "The remaining notes are on the crystal's structure and ground state.", "A partly filled 5f shell has several states in r²SCAN, and a calculation can end in one that is up to 0.1 eV per atom above the lowest, with another gap and another ranking of the magnetic orders. An order of the 5f electrons can distort a crystal far more here than it really does: in our tests it strained a cubic one by 3.5%.", "Without a U, r²SCAN can turn an insulating oxide or halide with moments into a metal.", "r²SCAN can give a metal moments that are too large, or that the real one lacks, and can choose the wrong order."], "caution": "The crystal's structure or ground state is in some doubt; see the notes after the results.", "structure": {"cell": {"a": 4.74, "b": 7.038, "c": 7.472, "alpha": 62.48, "beta": 88.56, "gamma": 89.6}, "sites": [["Ag", "1a", 0, 0, 0], ["Ag", "1c", 0, 0.5, 0], ["Ag", "1f", 0.5, 0, 0.5], ["Pu", "1g", 0, 0.5, 0.5], ["Cl", "2i", 0.2927, 0.1719, 0.154], ["F", "2i", 0.2233, 0.6353, 0.2153], ["F", "2i", 0.2369, 0.648, 0.6429], ["F", "2i", 0.2521, 0.2129, 0.6145]], "relaxed_in": "r²SCAN", "starting_structure": "a calculated one from the Alexandria database"}, "values": {"band_gap_eV": 0.1, "gap_type": "direct", "least_direct_gap_eV": 0.1, "band_gap_with_spin_orbit_eV": null}, "ground_state": {"method": "r²SCAN", "program": "dft", "energy_above_hull_meV_per_atom": 72, "band_gap_eV": 0.0, "band_gap_with_spin_orbit_eV": 0.0, "magnetic_order": "antiferromagnetic"}, "notes_on_the_results": {"notes": ["The remaining notes are on the crystal's structure and ground state.", "The crystal's relaxation began in space group C2/m with 12 atoms in the primitive cell, and didn't keep that symmetry.", "The ground state's moments on plutonium are the spins alone, without the orbital moments that spin–orbit coupling brings. The real moments on plutonium, and their order, may be quite different, or they may vanish.", "Against the structure on which the magnetic orders were first compared, the lowest one's relaxation shifts atoms by up to 0.12 Å.", "The ground state's Fermi level lies about 0.3 eV below a gap of about 0.9 eV, with 2 holes between them for every 24 atoms. r²SCAN puts the filled 5f levels of plutonium too high and the empty ones too low, which can close a gap."]}, "run_times": {"this_property": ["HSE06 single point with band energies, 3 runs (24 atoms, 36 k-points, bands at 7 k-points, spin-polarised): 20 to 29 min each on 32 vCPUs (Intel Xeon), summing to 79 min.", "PBEsol+U single point, 2 runs (24 atoms, 8 k-points, spin-polarised): 28 to 33 s each on 4 vCPUs (Intel Xeon).", "PBEsol+U search for the lowest filling of the orbitals (24 atoms, 8 k-points, spin-polarised, light settings): 2.5 min on 4 vCPUs (Intel Xeon).", "Together these used 42 vCPU-hours."]}}